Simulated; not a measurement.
{"material": "amorphous SiO₂/largely crystalline HfO₂ with an oxide layer of Ti, at 10.9×10¹⁴ cations/cm²", "family": "thinner and thicker dipole layers between amorphous silica and largely crystalline hafnia", "design": {"dopant": "Ti", "codopant": null, "share": 50, "cations": 12}, "added_cations_1e14_per_cm2": {"Ti": 10.88}, "method": "Learned potentials made this structure. NEP89 quenched the two films, and PET-MAD relaxed them, and then, with every mass set to 25 u, melted the middle of the stack at 5000 K, held it at 3200 K for 4.5 ps, cooled it to 1400 K in 9 ps and then to 100 K, and relaxed it. r²SCAN at 500 eV (PAW, Γ point, dipole correction) then relaxed it for up to 12 steps, towards 0.12 eV/Å. Atoms tagged 0 stayed where the potentials put them, and those tagged 2 moved as one body. The undoped stacks' and crystalline oxides' values were calculated beforehand in the DFT code, with the same PAW files. A threshold shift is the vacuum step of a blank, which is the same stack with a layer of HfO₂, less this stack's. The blank's layer has as many cations as this one. What HSE06 adds to the blank is taken from a blank with eight. No cell was tested for whether bonds still join the silica to the hafnia.", "check_against_measurements": "At this dose the method failed its check. With La, Al and Y, mean shifts from the blank were 0.37 V off, where predicting no shift gives 0.29, though the three came out in the measured order. From the stack with no layer, which wasn't the check's zero, they were 0.20 V off. The measured values were interpolated or scaled from other doses, and the other elements and quantities are unchecked at this one. Measured with Ti alone, in other stacks: about +0.25 V for 1 nm of its oxide (Maeng et al., Applied Physics Letters 96, 082905, 2010).", "limits": "There is no silicon channel, gate metal or fixed charge, and the layer was put at the interface by hand. The potentials have no explicit long-range electrostatics. PET-MAD's energies favour large dipoles more than r²SCAN's do, so it probably exaggerates differences between layers. The slab's free faces can set its gap. The melt's height is fixed by an assumed volume for each oxide, which the added thickness mostly repeats.", "note": "This is one small glass. Its step scatters from glass to glass by 0.6 to 1.2 V, depending on the layer, so only the mean of many is a prediction. A state's shares are as the DFT code divides it among the atoms, and another division would give other shares.", "zero_of_the_shifts": "The blank only adds HfO₂ to HfO₂, which should shift nothing, yet its vacuum step lies 0.41 ± 0.05 V from that of the stack with no layer, for an unknown cause. So the zero of these shifts is unsure by about that much, and those from the blank were mostly more negative than the measured ones. This layer's mean shift is negative from the blank and positive from the stack with no layer, so the calculation doesn't show which way it moves a threshold.", "threshold_shift_of_all_cells_V": {"mean": -0.198, "standard_error": 0.073, "cells": 126, "mean_from_the_stack_with_no_layer": 0.211}, "r2SCAN": {"vacuum_step_hafnia_less_silica_eV": -1.372, "slab_gap_eV": 3.019, "highest_filled_state_shares": {"Si": 0.0, "O": 0.94, "Hf": 0.02, "Ti": 0.03}, "lowest_empty_state_shares": {"Si": 0.0, "O": 0.21, "Hf": 0.01, "Ti": 0.78}, "threshold_shift_V": -0.472, "largest_force_left_eV_per_angstrom": 0.071, "dopants": {"Ti": {"effective_coordination_number": 4.41, "oxygen_bond_angstrom": 1.865, "share_of_its_oxygens_on_Si": 0.4, "share_of_its_oxygens_on_Hf": 0.4}}, "Si_O_Si_bridges": 40, "oxygens_on_one_Si": 16, "O_O_bonds": 0}, "structure_from_the_learned_potentials": {"cell_angstrom": [10.5, 10.5, 30.0], "elements": "Si O O O O Si O Si O O O O O O O O Si O O O O Si Si O Si Si Si Si O O O O O O O O O Si O O O Si Si O O O Si O Si Si Si Si O O Si O O O O O O O Si Si O O Si Si O Si O O Hf O O O Hf O O Hf O Hf Hf Hf O O O Hf Hf Hf O O O O O O O O O O O Hf O Hf Hf O O O Hf Hf O Hf O Hf O O O O O Hf Hf O O O O O Hf O O O O Hf Hf O Hf O O O O O O O Hf Hf Ti O O Ti O O O O O O O O O Ti Ti O Ti Ti Ti O O O O O O O Ti O Ti O Ti O O Ti O Ti", "tags": "111110011001101000000000011101110111111111001001100110110110101100000001212111111121211212121212122122221121111111212222212221112212211122221222111111111111111111111111111111111111", "positions_angstrom": [[0.608, 5.906, 13.082], [3.264, 2.262, 11.1], [4.024, 2.4, 16.846], [0.079, 7.01, 12.008], [4.144, 10.461, 10.373], [8.188, 0.898, 6.73], [1.486, 5.811, 5.081], [2.85, 0.686, 11.001], [7.348, 5.444, 11.488], [5.612, 6.841, 7.077], [10.018, 4.666, 8.34], [8.04, 3.298, 9.767], [7.932, 3.489, 13.141], [2.063, 1.444, 7.701], [8.943, 9.002, 10.15], [3.98, 1.221, 5.752], [5.26, 0.381, 6.323], [0.76, 6.857, 7.396], [5.217, 0.581, 7.924], [10.128, 4.132, 5.834], [8.543, 2.496, 7.056], [6.962, 6.324, 7.876], [1.515, 7.2, 5.99], [6.756, 0.891, 5.918], [4.861, 9.972, 9.032], [2.463, 5.801, 10.983], [9.26, 2.342, 10.317], [7.845, 0.81, 15.493], [9.312, 0.175, 5.756], [4.409, 3.687, 13.053], [5.632, 7.342, 12.338], [3.72, 4.84, 10.704], [3.102, 7.544, 6.204], [0.298, 3.168, 16.225], [10.03, 1.993, 13.482], [1.091, 6.649, 14.417], [6.29, 9.419, 9.622], [9.538, 3.433, 12.863], [1.668, 0.22, 9.98], [10.222, 1.646, 9.184], [6.478, 5.393, 9.122], [4.152, 4.529, 14.426], [1.259, 4.335, 5.794], [4.125, 8.691, 8.339], [1.548, 5.832, 9.659], [7.865, 5.227, 7.01], [2.407, 1.551, 6.071], [0.935, 9.237, 15.187], [7.031, 6.58, 12.61], [0.943, 5.465, 8.217], [9.067, 4.085, 7.089], [7.769, 9.156, 9.041], [7.567, 2.401, 15.467], [0.387, 9.993, 7.62], [9.176, 0.737, 12.869], [8.003, 0.348, 13.93], [1.448, 0.438, 5.375], [8.675, 1.206, 11.369], [2.944, 7.256, 11.54], [7.754, 7.709, 8.309], [10.031, 3.393, 11.31], [8.077, 10.421, 8.075], [6.919, 4.377, 10.312], [4.256, 3.502, 11.437], [0.643, 8.482, 5.437], [5.111, 9.277, 5.998], [0.287, 9.986, 5.997], [4.492, 8.036, 6.882], [2.027, 2.975, 5.337], [0.948, 0.635, 8.621], [1.867, 4.512, 7.297], [5.744, 3.373, 10.816], [8.387, 9.702, 23.381], [0.253, 5.963, 17.291], [4.506, 9.695, 24.867], [5.911, 2.58, 20.774], [9.808, 0.93, 20.748], [5.847, 9.64, 21.175], [3.191, 7.963, 19.247], [1.686, 6.459, 18.751], [4.062, 9.893, 17.152], [4.596, 7.849, 20.791], [0.553, 0.94, 24.478], [4.63, 0.94, 20.801], [7.272, 0.953, 23.097], [8.505, 4.805, 15.948], [1.129, 4.416, 19.17], [5.804, 0.948, 24.491], [7.346, 6.309, 19.52], [3.144, 6.186, 23.387], [0.633, 9.727, 21.111], [1.698, 9.688, 24.905], [5.934, 6.275, 21.0], [4.507, 6.19, 24.868], [3.438, 6.087, 21.173], [1.699, 6.185, 24.905], [2.997, 0.976, 19.553], [6.952, 6.202, 24.919], [1.702, 2.687, 24.904], [0.652, 6.308, 20.667], [4.557, 4.445, 22.903], [0.555, 7.938, 24.482], [4.553, 0.943, 22.906], [0.554, 4.438, 24.481], [1.949, 9.694, 19.634], [9.229, 0.538, 16.316], [4.51, 2.697, 24.86], [9.249, 2.702, 18.134], [7.44, 2.889, 19.384], [9.942, 7.972, 20.761], [0.697, 2.556, 20.75], [7.142, 9.65, 19.712], [5.785, 8.033, 19.009], [10.15, 4.497, 20.734], [9.8, 0.952, 22.894], [10.078, 4.77, 13.564], [9.804, 7.947, 22.898], [4.557, 7.938, 22.909], [9.757, 9.702, 24.852], [5.803, 4.448, 24.493], [8.39, 6.201, 23.386], [3.332, 9.614, 21.233], [7.275, 7.95, 23.101], [6.953, 2.699, 24.913], [6.949, 9.699, 24.91], [8.602, 9.706, 21.277], [4.742, 4.46, 20.805], [5.442, 4.237, 15.423], [2.026, 0.938, 23.09], [9.758, 6.196, 24.86], [8.712, 2.8, 21.178], [8.388, 2.702, 23.382], [3.143, 9.689, 23.388], [7.107, 5.959, 14.122], [4.412, 7.851, 17.258], [3.702, 3.835, 19.081], [9.801, 4.45, 22.897], [2.03, 7.937, 23.096], [7.274, 4.455, 23.102], [2.026, 4.438, 23.091], [8.682, 6.207, 21.24], [9.76, 2.698, 24.854], [5.806, 7.945, 24.495], [3.142, 2.69, 23.383], [5.146, 0.84, 17.261], [0.64, 8.175, 19.025], [4.319, 5.782, 17.509], [3.993, 7.522, 13.028], [0.253, 0.411, 18.915], [6.268, 2.618, 17.763], [6.111, 4.588, 19.194], [8.755, 4.709, 19.203], [6.545, 0.201, 16.246], [2.804, 4.098, 15.191], [3.38, 2.767, 21.279], [3.538, 8.937, 14.101], [1.745, 5.102, 12.266], [9.799, 4.401, 17.178], [4.938, 4.045, 17.606], [2.278, 7.459, 16.918], [2.169, 2.762, 19.581], [2.153, 10.104, 14.161], [7.291, 4.008, 14.784], [5.938, 7.832, 15.979], [8.08, 7.812, 12.589], [5.608, 0.427, 19.02], [8.131, 0.907, 19.497], [7.34, 6.308, 17.529], [1.672, 2.125, 17.835], [10.1, 9.918, 12.679], [10.323, 1.486, 17.429], [8.416, 8.061, 19.392], [9.509, 8.446, 11.775], [2.35, 0.163, 12.423], [0.604, 7.579, 15.881], [9.207, 7.683, 15.823], [2.277, 1.176, 15.074], [2.268, 2.618, 16.096], [3.992, 6.098, 14.098], [7.544, 6.914, 15.899]]}, "structure_after_r2SCAN": {"cell_angstrom": [10.5, 10.5, 30.0], "elements": "Si O O O O Si O Si O O O O O O O O Si O O O O Si Si O Si Si Si Si O O O O O O O O O Si O O O Si Si O O O Si O Si Si Si Si O O Si O O O O O O O Si Si O O Si Si O Si O O Hf O O O Hf O O Hf O Hf Hf Hf O O O Hf Hf Hf O O O O O O O O O O O Hf O Hf Hf O O O Hf Hf O Hf O Hf O O O O O Hf Hf O O O O O Hf O O O O Hf Hf O Hf O O O O O O O Hf Hf Ti O O Ti O O O O O O O O O Ti Ti O Ti Ti Ti O O O O O O O Ti O Ti O Ti O O Ti O Ti", "tags": "111110011001101000000000011101110111111111001001100110110110101100000001212111111121211212121212122122221121111111212222212221112212211122221222111111111111111111111111111111111111", "positions_angstrom": [[0.689, 5.773, 13.018], [3.256, 2.262, 11.026], [4.044, 2.286, 16.73], [0.11, 6.845, 11.941], [4.14, 10.452, 10.366], [8.188, 0.898, 6.73], [1.486, 5.811, 5.081], [2.85, 0.684, 10.982], [7.441, 5.357, 11.436], [5.612, 6.841, 7.077], [10.018, 4.666, 8.34], [8.084, 3.257, 9.728], [8.022, 3.392, 13.053], [2.063, 1.444, 7.701], [8.963, 8.969, 10.119], [3.98, 1.221, 5.752], [5.26, 0.381, 6.323], [0.76, 6.857, 7.396], [5.217, 0.581, 7.924], [10.128, 4.132, 5.834], [8.543, 2.496, 7.056], [6.962, 6.324, 7.876], [1.515, 7.2, 5.99], [6.756, 0.891, 5.918], [4.861, 9.972, 9.032], [2.53, 5.766, 10.929], [9.284, 2.29, 10.272], [7.892, 0.685, 15.384], [9.312, 0.175, 5.756], [4.475, 3.645, 12.942], [5.706, 7.234, 12.212], [3.793, 4.827, 10.601], [3.102, 7.544, 6.204], [0.321, 3.065, 16.122], [10.091, 1.845, 13.412], [1.178, 6.534, 14.339], [6.294, 9.422, 9.624], [9.632, 3.3, 12.815], [1.647, 0.22, 9.989], [10.221, 1.637, 9.113], [6.497, 5.374, 9.11], [4.205, 4.452, 14.325], [1.259, 4.335, 5.794], [4.125, 8.691, 8.339], [1.575, 5.824, 9.641], [7.865, 5.227, 7.01], [2.407, 1.551, 6.071], [1.023, 9.115, 15.076], [7.1, 6.495, 12.539], [0.943, 5.465, 8.217], [9.067, 4.085, 7.089], [7.77, 9.155, 9.036], [7.625, 2.276, 15.366], [0.387, 9.993, 7.62], [9.214, 0.612, 12.776], [8.028, 0.228, 13.819], [1.448, 0.438, 5.375], [8.713, 1.126, 11.294], [2.993, 7.218, 11.504], [7.754, 7.709, 8.309], [10.111, 3.291, 11.261], [8.077, 10.421, 8.075], [6.959, 4.324, 10.257], [4.292, 3.472, 11.331], [0.643, 8.482, 5.437], [5.111, 9.277, 5.998], [0.287, 9.986, 5.997], [4.492, 8.036, 6.882], [2.027, 2.975, 5.337], [0.948, 0.635, 8.621], [1.867, 4.512, 7.297], [5.777, 3.312, 10.721], [8.336, 9.577, 23.242], [0.289, 5.841, 17.204], [4.455, 9.57, 24.729], [5.876, 2.454, 20.625], [9.778, 0.811, 20.613], [5.817, 9.519, 21.035], [3.186, 7.856, 19.112], [1.678, 6.354, 18.685], [4.086, 9.764, 16.969], [4.573, 7.729, 20.657], [0.501, 0.816, 24.34], [4.604, 0.816, 20.66], [7.22, 0.828, 22.959], [8.554, 4.688, 15.821], [1.156, 4.314, 19.107], [5.752, 0.823, 24.353], [7.337, 6.186, 19.398], [3.093, 6.061, 23.248], [0.592, 9.618, 20.991], [1.646, 9.563, 24.767], [5.9, 6.16, 20.872], [4.455, 6.065, 24.73], [3.394, 5.959, 21.01], [1.647, 6.061, 24.767], [2.964, 0.851, 19.444], [6.9, 6.077, 24.781], [1.65, 2.562, 24.766], [0.609, 6.204, 20.559], [4.505, 4.321, 22.765], [0.503, 7.814, 24.344], [4.501, 0.818, 22.768], [0.502, 4.314, 24.343], [1.919, 9.58, 19.524], [9.287, 0.405, 16.18], [4.458, 2.573, 24.722], [9.25, 2.577, 17.996], [7.442, 2.769, 19.256], [9.904, 7.867, 20.632], [0.657, 2.429, 20.621], [7.113, 9.532, 19.572], [5.771, 7.899, 18.873], [10.134, 4.376, 20.62], [9.748, 0.828, 22.756], [10.213, 4.606, 13.533], [9.752, 7.822, 22.76], [4.505, 7.813, 22.77], [9.705, 9.577, 24.714], [5.752, 4.323, 24.355], [8.338, 6.077, 23.248], [3.294, 9.483, 21.101], [7.223, 7.825, 22.963], [6.901, 2.575, 24.775], [6.898, 9.575, 24.772], [8.558, 9.59, 21.136], [4.728, 4.345, 20.669], [5.489, 4.111, 15.311], [1.974, 0.814, 22.952], [9.706, 6.072, 24.721], [8.678, 2.686, 21.039], [8.336, 2.578, 23.244], [3.091, 9.564, 23.25], [7.154, 5.859, 14.038], [4.442, 7.722, 17.136], [3.717, 3.716, 18.94], [9.75, 4.325, 22.759], [1.978, 7.812, 22.958], [7.223, 4.33, 22.964], [1.974, 4.313, 22.953], [8.643, 6.081, 21.104], [9.708, 2.573, 24.716], [5.754, 7.821, 24.357], [3.091, 2.565, 23.245], [5.152, 0.714, 17.11], [0.621, 8.063, 18.912], [4.412, 5.654, 17.349], [4.091, 7.46, 12.953], [0.246, 0.308, 18.789], [6.292, 2.492, 17.632], [6.13, 4.469, 19.081], [8.777, 4.596, 19.065], [6.598, 0.076, 16.145], [2.847, 4.001, 15.064], [3.341, 2.659, 21.138], [3.69, 8.885, 14.03], [1.854, 5.011, 12.201], [9.811, 4.296, 17.082], [4.971, 3.908, 17.484], [2.306, 7.327, 16.827], [2.162, 2.659, 19.481], [2.267, 10.002, 14.12], [7.34, 3.882, 14.679], [6.002, 7.746, 15.883], [8.142, 7.734, 12.546], [5.563, 0.301, 18.878], [8.1, 0.786, 19.361], [7.398, 6.164, 17.405], [1.69, 2.042, 17.739], [10.139, 9.794, 12.588], [10.354, 1.384, 17.299], [8.392, 7.948, 19.263], [9.574, 8.321, 11.696], [2.393, 0.151, 12.412], [0.661, 7.464, 15.791], [9.268, 7.571, 15.731], [2.32, 1.064, 15.05], [2.288, 2.54, 16.0], [4.072, 6.034, 14.033], [7.592, 6.82, 15.799]]}, "run_times": ["melt and quench of 2 cells with the learned potential PET-MAD, 64 runs (180 atoms): 2,387 to 5,662 s each on 4 vCPUs (AMD EPYC, Intel Xeon).", "r²SCAN relaxation, 128 runs (180 atoms): 97 to 650 s each on 16 vCPUs (AMD EPYC, Intel Xeon).", "HSE06 single point, 4 runs (180 atoms): 464 to 600 s each on 16 vCPUs (AMD EPYC)."]}